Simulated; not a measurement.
{"formula": "SrRu2Si2", "space_group": "I4/mmm", "property": "orbital make-up of the electronic states", "method": {"name": "r²SCAN, with Löwdin's projections of the states", "program": "our DFT code", "known_error": "In our tests on 61 crystals, our DFT code and VASP agreed within 0.05 eV on a centre and 1 point on a share nine times in ten, but another choice of orbitals often changes a share by 10 to 60% of itself, and typically moves a centre by 0.1 eV, or by 0.3 for an early metal's d and 0.7 for a metal's p."}, "notes": ["Our DFT code projects the states on free atoms' orbitals, made orthogonal by Löwdin's method, and our own script averages over energy, so counts and shares are approximate.", "A shell's centre is the mean energy of the middle 80% of its filled states, over all its element's atoms, and its marks are the means around their 10% and 90% points. Its count includes its share of the bonds, so a formally empty shell has one too.", "Energies are from the Fermi level, and states are counted down to −12 eV, or −17 for Si 3p. A shell may have gaps between its marks, so its centre is a mean and needn't be a level. Weight in a distant band can pull a mark far out, and the centre too.", "Densities of states are of both spins, and are converged to about 5%, except beside narrow peaks and in dips. Those at the Fermi level are averaged over about 0.1 eV, so beside a steep edge they take in its tail.", "The rest of the states lies in shells that aren't named, such as most elements' outer s, or in no orbital, as between the atoms. Most metals' empty p shells aren't projected on, so their neighbours' counts and shares take in part of that weight.", "The empty d shell of Sr is projected on for the shares, and not for the counts.", "The d shell of Sr is wide enough to take in part of the neighbours' states, so its weight at the Fermi level can be too high."], "structure": {"cell": {"a": 4.245, "c": 10.181}, "sites": [["Sr", "2a", 0, 0, 0], ["Ru", "4d", 0, 0.5, 0.25], ["Si", "4e", 0, 0, 0.3514]], "relaxed_in": "r²SCAN", "starting_structure": "a calculated one, made by putting other elements into a structure from the Materials Project or the Crystallography Open Database and relaxing it with the learned potential PET-OMat"}, "values": {"filled_shells": {"Ru 4d": {"electrons_per_atom": 7.7, "centre_eV": -2.43, "lower_mark_eV": -4.9, "upper_mark_eV": -0.8}, "Si 3p": {"electrons_per_atom": 2.8, "centre_eV": -3.29, "lower_mark_eV": -5.1, "upper_mark_eV": -1.3}}, "states_at_the_fermi_level_per_eV_per_atom": 0.36, "mean_states_per_eV_per_atom_in_ranges_from_the_fermi_level": {"−1.5 to 0 eV": 0.73, "−0.3 to 0 eV": 0.24, "0 to 0.3 eV": 0.52, "0 to 1.5 eV": 0.35}, "shares_at_the_fermi_level_percent": {"Ru 4d": 47, "Si 3p": 27, "Sr 4d": 16, "the rest": 10}, "states_at_the_fermi_level_per_eV_per_atom_of_its_element": {"Sr 4d": 0.29, "Ru 4d": 0.42, "Si 3p": 0.24}}, "ground_state": {"method": "r²SCAN", "program": "our DFT code", "energy_above_hull_meV_per_atom": 23, "magnetic_order": "none"}, "notes_on_the_results": {"notes": ["Within 1.5 eV of the Fermi level the density of states, per eV and atom and averaged over about 0.1 eV, is highest (1.51) at the lower end of that range. Within 1.5 eV of the Fermi level it is lowest (0.22) at −0.20 eV.", "The remaining notes are on the crystal's structure and ground state.", "The crystal lies 23 meV per atom above another structure of this formula, one from Alexandria in space group Fddd."]}, "run_times": {"this_property": ["Our DFT code, r²SCAN single point with density of states, 2 runs (5 atoms, 9×9×9 k-mesh, 17×17×17 k-mesh for the density of states): 26 to 31 s each on 4 vCPUs.", "Of these, the runs added for the analysis of the shells (methods run: r²SCAN) used 2.1 vCPU-minutes.", "Of these, the runs added for the analysis of the Fermi level (methods run: r²SCAN) used 1.7 vCPU-minutes.", "A calculation may also rest on runs that weren't added for it."]}}